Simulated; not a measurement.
{"formula": "Rb2TeI2Br4", "space_group": "I4/m", "property": "band gap", "method": {"name": "HSE06, without phonons or spin–orbit coupling, but for the values that name the coupling", "program": "dft", "known_error": "In our tests on 150 semiconductors to which it gave 1 to 4 eV, HSE06 missed the measured gap by 0.3 eV on average, and was up to about 1 eV too narrow in ionic ones."}, "notes": ["The change that spin–orbit coupling makes to the gap is from HSE06 made self-consistent with it.", "In our tests on 16 gaps under 4 eV, HSE06 with the coupling was 0.2 eV narrower than measured on average, and it can be 1 eV narrower in an ionic crystal.", "Coordinates of k are in the reciprocal axes of the conventional cell."], "structure": {"cell": {"a": 7.614, "c": 11.49}, "sites": [["Rb", "4d", 0, 0.5, 0.25], ["Te", "2a", 0, 0, 0], ["I", "4e", 0, 0, 0.2562], ["Br", "8h", 0.1963, 0.2982, 0]], "relaxed_in": "r²SCAN+rVV10", "starting_structure": "a calculated one, made by putting other elements into a structure from the Materials Project or the Crystallography Open Database and relaxing it with the learned potential PET-OMat"}, "values": {"band_gap_eV": 2.22, "gap_type": "indirect", "valence_top_at": "zone-boundary point k = (0, 0, 1)", "conduction_bottom_at": "zone-boundary point k = (0.5, 0, 0.5)", "least_direct_gap_eV": 2.64, "least_direct_gap_at": "zone-boundary point k = (0.5, 0, 0.5)", "band_gap_with_spin_orbit_eV": 2.09, "least_direct_gap_with_spin_orbit_eV": 2.45}, "ground_state": {"method": "r²SCAN+rVV10", "program": "dft", "energy_above_hull_meV_per_atom": 4, "band_gap_eV": 1.86, "band_gap_with_spin_orbit_eV": 1.75, "magnetic_order": "none"}, "run_times": {"this_property": ["HSE06 single point with band energies, 2 runs (9 atoms): 16 s (16 k-points, bands at 1 k-point) and 24 s (3×3×3 k-mesh, bands at 4 k-points) on 16 vCPUs (Intel Xeon).", "HSE06+SOC single point with band energies (9 atoms, 16 k-points, bands at 1 k-point): 60 s on 16 vCPUs (Intel Xeon).", "Together these used 27 vCPU-minutes."]}}